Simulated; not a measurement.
{"formula": "SrLaSbTe", "space_group": "R3m", "property": "point defect", "of": {"defect": "Y on Sr's site"}, "method": {"name": "HSE06 supercell at one k-point, with the atoms held where r²SCAN+rVV10 left them after a search in PBEsol, and corrected for its size", "program": "VASP 6.6.1, with our DFT code for the band gap and the permittivities, and pydefect 0.10.1 for the correction"}, "notes": ["Charges from +1 to −1 were calculated, in a supercell of 48 atoms whose images lie 12.4 Å apart. There, at one mean-value k-point, away from Γ, VASP relaxed ten defect structures with PBEsol, and then, with r²SCAN+rVV10, the best at each charge that the defect held. A relaxation stops, often at its first step in the second functional, once it is predicted to gain under 4 meV more in the first or 8 meV in the second, and that gain is counted. One that runs out of steps may have up to 50 meV left. The size correction (after Kumagai and Oba) uses a static permittivity of 14.7 to 19.0 by axis.", "Only the nearest neighbours are listed, so longer bonds may be left out.", "A shallow level's depth isn't the hybrid's own, since the model takes its mass and permittivity from the study in r²SCAN.", "The remaining notes are on the crystal's structure and ground state.", "Without spin–orbit coupling, a narrow gap in r²SCAN+rVV10 of a compound of Sb, Te, Hg or Tl can be too wide as well as too narrow.", "With spin–orbit coupling a gap in r²SCAN+rVV10 is usually too narrow, so it needn't be nearer the real one than the gap without."], "caution": "Some of these results are doubtful; see the notes after them.", "values": {"host_band_gap_eV": 0.91, "stable_charges": [1, 0], "transition_levels": [{"charges": "+1/0", "above_valence_band_eV": 0.9, "below_conduction_band_eV": 0.01, "kind": "shallow donor"}]}, "structure": {"cell": {"a": 4.674, "c": 22.954}, "sites": [["Sr", "3a", 0, 0, 0], ["La", "3a", 0, 0, 0.4928], ["Sb", "3a", 0, 0, 0.7514], ["Te", "3a", 0, 0, 0.2448]], "relaxed_in": "r²SCAN+rVV10", "starting_structure": "a calculated one from the Alexandria database"}, "ground_state": {"method": "r²SCAN+rVV10", "program": "our DFT code", "energy_above_hull_meV_per_atom": 66, "magnetic_order": "none"}, "notes_on_the_results": {"notes": ["VASP then ran HSE06 on two of the defect's structures and on the perfect cell, with the atoms held. Those are the states that were stable in r²SCAN or might become so, and the hybrid hasn't tested any other charge. The valence-band top is the perfect cell's highest level, moved by r²SCAN's step from its k-point to the true top, and the gap of 0.9 eV is HSE06's by our DFT code. These values leave out spin–orbit coupling, which narrows the ground state's gap by 0.20 eV.", "As the Fermi level rises through the gap, the defect's charge goes from +1 to 0. (+1/0) is shallow: no deeper state of its electron was found, and a hydrogen-like model with a calculated band mass of 0.32 free-electron masses binds it by roughly 0.014 eV. No negative state was found to be stable in the gap.", "Counting from the valence-band top, the study from r²SCAN+rVV10's energies, in the same gap, has (+1/0) shallow, about 0.014 eV from the conduction-band bottom by a hydrogen-like model.", "At a charge of +1, it has 3 Sb at 3.12 Å and 3 Te at 3.27 Å, where Sr had 3 Sb at 3.33 Å and 3 Te at 3.38 Å.", "In HSE06 some of the charge is in a band at a charge of 0, so that state is left out.", "Much of the conduction-band bottom lies on La, whose 4f levels r²SCAN+rVV10 misplaces, so the defect's levels are less sure than usual. At a charge of −1 the extra electrons spread widely from each of the search's usual starting structures that settled in PBEsol, whose conduction band lies too low. So four distorted starting structures were relaxed again at a k-point where that band lies 0.23 eV higher. None gave a settled structure with those electrons localised in the gap. A DX centre isn't ruled out.", "These further numbers aren't settled. A state at a charge of 0 isn't counted, since some of the charge is in a band. If it is counted, then by HSE06's own states, at +1 and 0, (+1/0) lies 0.31 eV inside the conduction band. The energy of so spread an electron depends on the cell. At its one k-point, the perfect crystal's lowest empty level lies 0.51 eV above the conduction-band bottom, and the electron gains up to 0.08 eV by exchange with itself."], "on_the_method": {"known_error": "Twenty donors' levels were 0.13 eV from measured ones on average, but the eight deeper than 0.1 eV were 0.3 off and the worst 1.2."}}, "run_times": {"this_property": ["Our DFT code, r²SCAN single point, 2 runs (4 atoms): 5 s (64 k-points) and 9 s (256 k-points) on 4 vCPUs (AMD EPYC).", "Our DFT code, r²SCAN single point with band energies, 3 runs (4 atoms): from 6 s (108 k-points, bands at 4 k-points) to 13 s (196 k-points, bands at 98 k-points) on 4 vCPUs (AMD EPYC), summing to 27 s.", "Our DFT code, HSE06 single point (4 atoms, 108 k-points): 15 s on 16 vCPUs (AMD EPYC).", "Our DFT code, r²SCAN DFPT Γ-point phonons, permittivity and Born charges with their ground state (4 atoms, 196 k-points, further k-points of its own for the field's response): 38 s on 16 vCPUs (AMD EPYC).", "pydefect, finite-size charge corrections, 10 runs: 2 to 3 s each on 4 vCPUs (AMD EPYC), summing to 22 s.", "Its runs, timed or not, include those on the perfect crystal, and the semilocal search for the defect's structures."]}}